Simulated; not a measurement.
{"formula": "AmTaN3", "space_group": "Pnma", "property": "band gap", "method": {"name": "HSE06, without phonons or spin–orbit coupling", "program": "dft"}, "notes": ["HSE06 exaggerates a metal's splitting of the spins, and can make a half-metal of one that really has no such gap, or no moments.", "The calculation keeps the crystal's symmetry, so it could miss a gap that needs orbitals or charges to order, or atoms to pair.", "The remaining notes are on the crystal's structure and ground state.", "Nearly all the compounds of Am from which the hull is built are copies of like elements' compounds, so a missing competing phase is likelier than usual.", "A partly filled 5f shell has several states in r²SCAN, and a calculation can end in one that is up to 0.1 eV per atom above the lowest, with another gap and another ranking of the magnetic orders. In our tests, r²SCAN's volumes for metals with moments on americium ran from 4 to 15% too large. In our tests against measurement, r²SCAN bound trivalent americium too weakly, by about 0.8 eV for each Am atom, and tetravalent by 0.4. So it can make americium divalent where it really isn't.", "The ground state's moments on americium are the spins alone, without the orbital moments that spin–orbit coupling brings. In trivalent americium, the usual kind, the orbital moment cancels the spin, so americium may really have no moment.", "DFT can miss strong correlation in the 5f bands of americium, so the real states at the Fermi level may be quite different.", "r²SCAN can give a metal moments that are too large, or that the real one lacks, and can choose the wrong order."], "caution": "Some of these results are doubtful; see the notes after them.", "values": {"band_gap_eV": 0.0, "gap_of_one_spin_eV": 1.85}, "structure": {"cell": {"a": 5.676, "b": 7.941, "c": 5.58}, "sites": [["Am", "4c", 0.0418, 0.25, 0.5016], ["Ta", "4a", 0, 0, 0], ["N", "4c", 0.4707, 0.25, 0.5842], ["N", "8d", 0.1836, 0.5392, 0.6825]], "relaxed_in": "r²SCAN", "starting_structure": "a guess, made by putting other elements into another crystal's structure, with its cell estimated from like compounds, by learned potentials and a fit to DFT's volumes"}, "ground_state": {"method": "r²SCAN", "program": "dft", "energy_above_hull_meV_per_atom": 88, "band_gap_eV": 0.0, "band_gap_with_spin_orbit_eV": 0.0, "magnetic_order": "ferromagnetic"}, "notes_on_the_results": {"notes": ["The bands touch, cross or nearly do, so any gap is under 0.05 eV.", "The band edges aren't followed once the gap has closed, so how far the bands overlap or have crossed is unknown.", "It is a half-metal in HSE06: the minority spin has a gap of 1.85 eV, with the Fermi level about 0.5 eV above the gap's lower edge.", "In r²SCAN it is a half-metal too."], "on_the_method": {"known_error": "In our tests HSE06 and r²SCAN disagreed on which magnets are half-metals, as on Co₂MnSi and Co₂FeSi, and we have no test of one spin's gap against measurement."}}, "run_times": {"this_property": ["HSE06 single point with band energies, 3 runs (20 atoms, 64 k-points, spin-polarised): from 6.0 min (bands at 4 k-points) to 18 min (bands at 9 k-points) on 16 vCPUs, summing to 36 min.", "PBEsol+U single point, 2 runs (20 atoms, 18 k-points, spin-polarised): 19 to 27 s each on 4 vCPUs (Intel Xeon).", "PBEsol+U search for the lowest filling of the orbitals (20 atoms, 18 k-points, spin-polarised, light settings): 2.6 min on 4 vCPUs (Intel Xeon).", "Together these used 9.9 vCPU-hours."]}}